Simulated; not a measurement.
{"material": "Sb(0001) on BaWO₄(101) (scheelite structure)", "family": "metal films on oxides and halides", "design": {"metal": "Sb(0001)", "substrate": "BaWO4(101)"}, "interface": "Sb(0001) on BaWO₄(101) (scheelite structure)", "metal_structure": "α-arsenic", "model": "A clean film on a clean face, at 0 K. It is strained to a common cell with at least six of its atoms to a layer, and never to a smaller one or a multiple of that, even where the two lattices match, so it usually meets the face at many different sites. The work of adhesion is the work to part them, or twice the metal's surface energy if that is less. The contact angle follows from it by the Young–Dupré equation.", "method": "r²SCAN+rVV10 with PAW, in the DFT code. The learned potential PET-MAD searched for the face's reconstruction and the film's placing, and DFT relaxed the lowest that it found, with the ceramic's lower half held and the film's outer layers rigid. There is no dipole correction. Each material's crystal, the ceramic's surface energy and the metal's were calculated once beforehand, and aren't among this design's timed runs. The crystals are from the DFT code, and a surface energy whose method isn't given above is from the DFT code.", "check_against_measurements": {"summary": "The work of adhesion was compared with published wetting, mostly read at second hand (Harding 1970, Ogino 1973, Li 1992, Gladkikh 2015, and others). Nearly all is of liquid drops, whose works were divided by 0.78, the median ratio of the liquids' measured tensions to the calculated surface energies. On 46 pairs, changes were 0.73 J/m² off, against 0.84 for predicting none, but changes of substrate alone were no better than predicting none, and Fe, Co and Ni on silica came out about 1 J/m² too low. So the least change is supported only for a change of metal. A single contact angle, fitted to all pairs, does better, at 0.60. Pairs that reacted in the laboratory were left out, though some are allowed here, such as Ti on MgO. The angle was not scored, and the height and the barrier are unchecked. Three pairs that were found later, on Y₂O₃ and BaTiO₃, were missed by 0.4 to 0.6 J/m², and leave those figures nearly as they are. Only 16 of the listed crystals were compared, so the rest are unchecked, as are films of Sb, Bi and compounds.", "properties": {"work of adhesion": {"bar": "missed, with an error in a change of 0.73 J/m² where at most 0.45 was allowed, and 73% of signs right where 80% were needed", "least_change_taken_as_resolved": "0.8 J/m²"}}, "failed": {"a work of adhesion's change between two substrates": "an error in a change of 0.68 J/m², against a bar of 0.45 and 0.60 for predicting no change"}}, "known_limit": "The work to part is the strained film's, while the metal's surface energy is the unstrained one. The contact angle, the cap on the work of adhesion and any interface energy therefore mix the two, and may be biased where the strain changes the film's area by over 5%, as it does in this cell. The size of that bias wasn't calculated.", "warnings": ["To fit the cell, the film is strained by over 7% in one direction, far more than a thick film would hold. The work to part is that strained film's, while the metal's surface energy, which sets the contact angle and caps the work of adhesion, is the unstrained one.", "There is no Hubbard U, and no spin unless the metal is a magnet, so electrons that pass to the oxide's cations are poorly described."], "work_of_adhesion_J_per_m2": 0.25, "work_to_part_J_per_m2": 0.25, "work_to_part_before_sides_relax_J_per_m2": 0.28, "work_to_part_by_PET_MAD_J_per_m2": 0.12, "given_back_as_sides_relax_J_per_m2": {"film": 0.02, "ceramic": 0.01}, "contact_angle_degrees": null, "metal_surface_energy_J_per_m2": 0.3, "ceramic_surface_energy_mean_of_both_faces_J_per_m2": 0.69, "first_layer_above_highest_ceramic_atom_angstrom": 2.96, "first_layer_to_nearest_ceramic_atom": {"Sb–Ba": {"least_angstrom": 3.6, "mean_angstrom": 4.11, "film_atoms": 8, "film_atoms_near_the_least": 3, "near_means_within_angstrom": 0.35}, "Sb–O": {"least_angstrom": 3.18, "mean_angstrom": 3.7, "film_atoms": 8, "film_atoms_near_the_least": 2, "near_means_within_angstrom": 0.35}, "Sb–W": {"least_angstrom": 4.08, "mean_angstrom": 4.91, "film_atoms": 8, "film_atoms_near_the_least": 2, "near_means_within_angstrom": 0.35}}, "in_the_top_angstrom_of_a_cell_of_the_bare_face": "3 O and 1 Ba", "area_angstrom2": 115.9, "film_principal_strains": [-0.027, -0.0817], "angle_as_laid_between_film_shortest_in_plane_bond_and_face_shortest_repeat_degrees": 0.0, "k_mesh": [3, 3, 1], "electron_barrier_with_HSE06_edges_eV": 3.33, "ceramic_HSE06_gap_on_its_mesh_eV": 6.33, "barrier_range_over_the_middle_atoms_eV": 0.31, "barrier_definition": "The bulk's HSE06 conduction edge, lined up on the electrostatic potential at the slab's middle atoms, less the slab's r²SCAN+rVV10 Fermi level. The range is the span of those atoms' line-ups. That span is between single sites of a thin, relaxed slab, and isn't the mean's error. In 173 test designs the innermost atoms alone moved the mean by at most about 0.25 eV.", "crystals": ["BaWO₄ is indexed in I41/a, with a = 5.615 Å, c = 12.570 Å, as DFT relaxed it. It started from the Materials Project's entry mp-19048, which PET-MAD relaxed first.", "Sb is indexed in R-3m, with a = 4.328 Å, c = 11.344 Å, as DFT relaxed it. It started from the Crystallography Open Database's entry 9009655, which PET-MAD relaxed first."], "structure_relaxed_by_PET_MAD": {"cell_angstrom": [[-9.554, -5.199, 0.0], [3.193, -10.398, 0.0], [0.0, 0.0, 32.989]], "elements": ["Ba", "Ba", "Ba", "O", "O", "O", "O", "O", "O", "O", "O", "O", "W", "W", "W", "O", "O", "O", "O", "O", "O", "W", "W", "W", "O", "O", "O", "O", "O", "O", "O", "O", "O", "Ba", "Ba", "Ba", "Ba", "Ba", "Ba", "O", "O", "O", "O", "O", "O", "O", "O", "O", "W", "W", "W", "O", "O", "O", "O", "O", "O", "W", "W", "W", "O", "O", "O", "O", "O", "O", "O", "O", "O", "Ba", "Ba", "Ba", "Sb", "Sb", "Sb", "Sb", "Sb", "Sb", "Sb", "Sb", "Sb", "Sb", "Sb", "Sb", "Sb", "Sb", "Sb", "Sb", "Sb", "Sb", "Sb", "Sb", "Sb", "Sb", "Sb", "Sb", "Sb", "Sb", "Sb", "Sb", "Sb", "Sb", "Sb", "Sb", "Sb", "Sb", "Sb", "Sb", "Sb", "Sb", "Sb", "Sb", "Sb", "Sb", "Sb", "Sb", "Sb", "Sb", "Sb", "Sb"], "positions_angstrom": [[-8.976, -5.505, 5.621], [-3.662, -10.704, 5.621], [-1.542, -5.505, 5.621], [-4.083, -6.278, 5.5], [-1.963, -1.08, 5.5], [-6.204, -11.478, 5.5], [-6.867, -6.961, 5.849], [-1.553, -12.16, 5.849], [0.567, -6.961, 5.849], [0.515, -3.957, 6.377], [-6.919, -3.957, 6.377], [-1.605, -9.156, 6.377], [-5.267, -6.994, 6.611], [-3.146, -1.795, 6.611], [-7.387, -12.193, 6.611], [-4.779, -8.705, 6.879], [-2.658, -3.506, 6.879], [2.655, -8.705, 6.879], [-0.051, -1.554, 7.792], [-4.292, -11.952, 7.792], [-2.171, -6.753, 7.792], [0.533, -3.237, 7.989], [-3.708, -13.635, 7.989], [-1.588, -8.436, 7.989], [-5.3, -6.136, 8.184], [0.014, -11.335, 8.184], [-7.42, -11.335, 8.184], [-7.4, -8.353, 8.727], [-5.279, -3.154, 8.727], [0.034, -8.353, 8.727], [-0.536, -4.208, 9.04], [-4.777, -14.606, 9.04], [-2.656, -9.407, 9.04], [-5.314, -9.96, 9.259], [-3.193, -4.761, 9.259], [2.12, -9.96, 9.259], [-6.83, -6.29, 10.508], [-1.52, -11.494, 10.51], [0.605, -6.29, 10.506], [0.059, -1.62, 10.797], [-4.185, -12.006, 10.765], [-2.063, -6.817, 10.76], [-4.748, -7.903, 11.038], [-2.628, -2.709, 11.041], [-6.863, -13.104, 11.049], [-6.844, -10.154, 11.678], [-4.728, -4.925, 11.646], [0.566, -10.105, 11.633], [-3.129, -7.813, 11.79], [-1.016, -2.63, 11.807], [-5.246, -12.998, 11.804], [-0.427, -4.308, 12.008], [-4.635, -14.67, 11.994], [-2.535, -9.489, 11.985], [-7.355, -7.573, 12.91], [-2.049, -12.751, 12.934], [0.097, -7.516, 12.906], [-6.893, -9.276, 13.239], [-4.788, -4.068, 13.221], [0.55, -9.229, 13.198], [-3.126, -7.119, 13.411], [-1.035, -1.938, 13.429], [-5.238, -12.286, 13.418], [-5.313, -9.29, 14.043], [-3.218, -4.114, 14.036], [2.141, -9.284, 13.97], [1.467, -4.747, 14.372], [-5.984, -4.78, 14.325], [-0.639, -9.896, 14.334], [-8.511, -5.58, 14.152], [-3.164, -10.718, 14.2], [-1.074, -5.561, 14.22], [-1.934, -14.872, 17.444], [-3.572, -18.784, 17.349], [-1.126, -22.115, 17.614], [-7.528, -19.439, 17.627], [-5.133, -22.748, 17.376], [-5.919, -15.573, 17.732], [-9.098, -23.4, 17.437], [-6.711, -26.673, 17.483], [-1.728, -17.297, 19.012], [-3.381, -21.145, 19.012], [-4.025, -14.057, 19.245], [-7.264, -21.899, 19.093], [-4.985, -25.042, 19.137], [-5.616, -18.001, 19.214], [-8.846, -25.72, 19.142], [-9.719, -18.593, 19.205], [-2.39, -12.474, 22.197], [-3.98, -16.374, 22.197], [-1.588, -19.623, 22.197], [-7.962, -17.024, 22.197], [-5.57, -20.273, 22.197], [-3.179, -23.522, 22.197], [-9.552, -20.923, 22.197], [-7.161, -24.172, 22.197], [-2.123, -14.857, 23.708], [-3.713, -18.756, 23.708], [-1.321, -22.006, 23.708], [-7.695, -19.406, 23.708], [-5.303, -22.656, 23.708], [-6.105, -15.507, 23.708], [-9.285, -23.306, 23.708], [-6.894, -26.555, 23.708], [-1.856, -17.24, 25.979], [-3.446, -21.139, 25.979], [-4.247, -13.991, 25.979], [-7.428, -21.789, 25.979], [-5.036, -25.039, 25.979], [-5.838, -17.89, 25.979], [-9.018, -25.689, 25.979], [-9.82, -18.54, 25.979], [-2.39, -12.474, 27.489], [-3.98, -16.374, 27.489], [-1.588, -19.623, 27.489], [-7.962, -17.024, 27.489], [-5.57, -20.273, 27.489], [-3.179, -23.522, 27.489], [-9.552, -20.923, 27.489], [-7.161, -24.172, 27.489]]}, "structure_relaxed_by_DFT": {"cell_angstrom": [[-9.554, -5.199, 0.0], [3.193, -10.398, 0.0], [0.0, 0.0, 32.989]], "elements": ["Ba", "Ba", "Ba", "O", "O", "O", "O", "O", "O", "O", "O", "O", "W", "W", "W", "O", "O", "O", "O", "O", "O", "W", "W", "W", "O", "O", "O", "O", "O", "O", "O", "O", "O", "Ba", "Ba", "Ba", "Ba", "Ba", "Ba", "O", "O", "O", "O", "O", "O", "O", "O", "O", "W", "W", "W", "O", "O", "O", "O", "O", "O", "W", "W", "W", "O", "O", "O", "O", "O", "O", "O", "O", "O", "Ba", "Ba", "Ba", "Sb", "Sb", "Sb", "Sb", "Sb", "Sb", "Sb", "Sb", "Sb", "Sb", "Sb", "Sb", "Sb", "Sb", "Sb", "Sb", "Sb", "Sb", "Sb", "Sb", "Sb", "Sb", "Sb", "Sb", "Sb", "Sb", "Sb", "Sb", "Sb", "Sb", "Sb", "Sb", "Sb", "Sb", "Sb", "Sb", "Sb", "Sb", "Sb", "Sb", "Sb", "Sb", "Sb", "Sb", "Sb", "Sb", "Sb", "Sb"], "positions_angstrom": [[-8.976, -5.505, 5.621], [-3.662, -10.704, 5.621], [-1.542, -5.505, 5.621], [-4.083, -6.278, 5.5], [-1.963, -1.08, 5.5], [-6.204, -11.478, 5.5], [-6.867, -6.961, 5.849], [-1.553, -12.16, 5.849], [0.567, -6.961, 5.849], [0.515, -3.957, 6.377], [-6.919, -3.957, 6.377], [-1.605, -9.156, 6.377], [-5.267, -6.994, 6.611], [-3.146, -1.795, 6.611], [-7.387, -12.193, 6.611], [-4.779, -8.705, 6.879], [-2.658, -3.506, 6.879], [2.655, -8.705, 6.879], [-0.051, -1.554, 7.792], [-4.292, -11.952, 7.792], [-2.171, -6.753, 7.792], [0.533, -3.237, 7.989], [-3.708, -13.635, 7.989], [-1.588, -8.436, 7.989], [-5.3, -6.136, 8.184], [0.014, -11.335, 8.184], [-7.42, -11.335, 8.184], [-7.4, -8.353, 8.727], [-5.279, -3.154, 8.727], [0.034, -8.353, 8.727], [-0.536, -4.208, 9.04], [-4.777, -14.606, 9.04], [-2.656, -9.407, 9.04], [-5.314, -9.96, 9.259], [-3.193, -4.761, 9.259], [2.12, -9.96, 9.259], [-6.824, -6.297, 10.472], [-1.514, -11.496, 10.474], [0.61, -6.295, 10.471], [0.059, -1.588, 10.815], [-4.181, -11.975, 10.772], [-2.058, -6.794, 10.756], [-4.747, -7.915, 11.017], [-2.63, -2.716, 11.028], [-6.865, -13.118, 11.031], [-6.834, -10.194, 11.646], [-4.722, -4.956, 11.609], [0.571, -10.142, 11.635], [-3.128, -7.807, 11.765], [-1.02, -2.628, 11.793], [-5.247, -12.995, 11.781], [-0.398, -4.298, 11.969], [-4.604, -14.657, 11.948], [-2.494, -9.471, 11.95], [-7.373, -7.608, 12.856], [-2.061, -12.77, 12.878], [0.091, -7.532, 12.863], [-6.901, -9.304, 13.199], [-4.8, -4.086, 13.175], [0.532, -9.241, 13.183], [-3.153, -7.122, 13.39], [-1.064, -1.964, 13.426], [-5.268, -12.314, 13.408], [-5.318, -9.3, 13.996], [-3.234, -4.122, 13.998], [2.116, -9.293, 13.971], [1.463, -4.788, 14.329], [-6.002, -4.801, 14.27], [-0.668, -9.895, 14.321], [-8.53, -5.597, 14.047], [-3.181, -10.744, 14.101], [-1.089, -5.571, 14.133], [-1.894, -14.897, 17.331], [-3.536, -18.78, 17.166], [-1.116, -22.196, 17.405], [-7.489, -19.4, 17.404], [-5.067, -22.781, 17.043], [-5.858, -15.596, 17.585], [-9.104, -23.406, 17.125], [-6.644, -26.738, 17.221], [-1.657, -17.35, 18.813], [-3.377, -21.186, 18.741], [-3.991, -14.074, 19.098], [-7.221, -21.93, 18.728], [-4.981, -25.035, 18.847], [-5.578, -18.031, 19.029], [-8.804, -25.731, 18.798], [-9.659, -18.594, 19.019], [-2.397, -12.475, 21.736], [-3.987, -16.374, 21.736], [-1.596, -19.624, 21.736], [-7.969, -17.024, 21.736], [-5.578, -20.274, 21.736], [-3.186, -23.523, 21.736], [-9.56, -20.924, 21.736], [-7.168, -24.173, 21.736], [-2.13, -14.858, 23.247], [-3.72, -18.757, 23.247], [-1.328, -22.007, 23.247], [-7.702, -19.407, 23.247], [-5.31, -22.656, 23.247], [-6.112, -15.508, 23.247], [-9.292, -23.306, 23.247], [-6.901, -26.556, 23.247], [-1.863, -17.241, 25.518], [-3.453, -21.14, 25.518], [-4.254, -13.992, 25.518], [-7.435, -21.79, 25.518], [-5.043, -25.039, 25.518], [-5.845, -17.891, 25.518], [-9.025, -25.689, 25.518], [-9.827, -18.541, 25.518], [-2.397, -12.475, 27.028], [-3.987, -16.374, 27.028], [-1.596, -19.624, 27.028], [-7.969, -17.024, 27.028], [-5.578, -20.274, 27.028], [-3.186, -23.523, 27.028], [-9.56, -20.924, 27.028], [-7.168, -24.173, 27.028]]}, "notes_on_the_results": {"why_null": "Values of contact_angle_degrees that aren't known to be sound are left out."}, "run_times": ["search of a film's placings with PET-MAD (120 atoms): 115 s on 16 vCPUs (AMD EPYC).", "r²SCAN+rVV10 relaxation of a slab, 5 runs (48 to 120 atoms): 89 to 286 s each on 16 vCPUs (AMD EPYC, Intel Xeon).", "r²SCAN+rVV10 relaxation of a joined cell (120 atoms): 693 s on 16 vCPUs (AMD EPYC).", "r²SCAN+rVV10 relaxation of a bare slab, 2 runs (72 atoms): 93 to 141 s each on 16 vCPUs (AMD EPYC).", "r²SCAN+rVV10 relaxation of a bare film in the DFT code, 2 runs (48 atoms): 192 to 198 s each on 16 vCPUs (AMD EPYC).", "r²SCAN+rVV10 single point of a crystal (12 atoms): 11 s on 16 vCPUs (Intel Xeon).", "HSE06 single point of a crystal (12 atoms): 21 s on 16 vCPUs (AMD EPYC).", "r²SCAN+rVV10 single point of a joined cell (120 atoms): 103 s on 16 vCPUs (AMD EPYC)."]}